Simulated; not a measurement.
{"formula": "BaAuAl2", "space_group": "R3m", "property": "Bader charges", "method": {"name": "r²SCAN, with Bader's analysis of the density", "program": "our DFT code", "known_error": "In our tests on over 100 crystals, our DFT code's and VASP's mean charges of an element differed by 0.01 e in the median, and by about 0.3 e at most, in perchlorates, where our DFT code's match a calculation with all the electrons."}, "notes": ["Sites are numbered by element in the order of the structure's list, and are given only where an element's atoms differ by 0.05 e or more.", "A Bader charge is not an oxidation state: in a salt it's usually smaller, and in an alloy it also counts how the atoms share the space.", "Our own script averages the atoms' charges, and gives any maximum of the density on a bond between two like atoms of a non-metal or metalloid to those atoms.", "Electrons between the atoms, as in an electride, count as an atom's unless the density has a maximum there.", "The values leave out spin–orbit coupling."], "values": {"mean_charges_e": {"Ba": 1.19, "Au": -2.99, "Al": 0.9}, "charges_of_unlike_sites_e": {"Al1": 1.17, "Al2": 0.64}, "mean_basin_volumes_Å3": {"Ba": 31.5, "Au": 38.9, "Al": 18.1}}, "structure": {"cell": {"a": 4.443, "c": 18.683}, "sites": [["Ba", "3a", 0, 0, 0], ["Au", "3a", 0, 0, 0.183], ["Al", "3a", 0, 0, 0.5296], ["Al", "3a", 0, 0, 0.8013]], "relaxed_in": "r²SCAN", "starting_structure": "a calculated one from the Alexandria database"}, "ground_state": {"method": "r²SCAN", "program": "our DFT code", "energy_above_hull_meV_per_atom": 67, "magnetic_order": "none"}, "notes_on_the_results": {"notes": ["The remaining notes are on the crystal's structure and ground state.", "Another structure of this formula, one from Alexandria in space group Cmcm, lies 67 meV per atom below the crystal."]}, "run_times": {"this_property": ["Our DFT code, r²SCAN single point with Bader charges (4 atoms, 2,646 k-points): 38 s on 4 vCPUs (Intel Xeon)."]}}